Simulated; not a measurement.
{"formula": "Y2NiGe2", "space_group": "C2/m", "property": "magnetic ground state among collinear orders", "method": {"name": "r²SCAN", "program": "dft", "known_error": "On metals with no moment on V to Ni or in an f shell in our tests, it told rightly whether a magnet has a net moment or is an antiferromagnet in 4 of 7, gave moments to 7 of 18 that have no magnetic order, and made weak magnets' moments several times too large. Its competing phases and elements may have used any of our builds. Put on one zero, their energies agreed within 0.13 meV per atom in nine of ten, but about one magnetic run in fifty ended in another state."}, "notes": ["The moments are spins alone, and a site's is that within a sphere whose radius is about 0.4 of its atom's shortest bond.", "A label such as Y1 counts that element's sites, in the structure's order.", "The polarisation is averaged over about 0.1 eV.", "r²SCAN can give a metal moments that are too large, or that the real one lacks, and can choose the wrong order."], "caution": "Some of these results are doubtful; see the notes after them.", "structure": {"cell": {"a": 10.424, "b": 4.209, "c": 10.205, "beta": 118.22}, "sites": [["Y", "4i", 0.0079, 0, 0.3313], ["Y", "4i", 0.188, 0, 0.1063], ["Ni", "4i", 0.2742, 0, 0.6482], ["Ge", "4i", 0.3459, 0, 0.4366], ["Ge", "4i", 0.4884, 0, 0.1235]], "relaxed_in": "r²SCAN", "starting_structure": "a calculated one from the Open Quantum Materials Database"}, "values": {"magnetic_order": "ferromagnetic", "kind_of_order_is_decided_in_this_method": false, "net_moment_μB_per_formula_unit": 0.61, "magnetisation_T": 0.072, "site_moments_μB": {"Y1": 0.05, "Y2": 0.17, "Ni": 0.04}, "spin_polarisation_at_fermi_level_percent": 44, "list_of_orders": [{"order": "parallel spins", "energy_meV_per_magnetic_atom": 0}, {"order": "spins opposed in all of the Y2–Y2 pairs at 7.58 Å", "energy_meV_per_magnetic_atom": 3.2}, {"order": "spins opposed in all of the Y2–Y2 pairs at 7.58 Å (0.2 μB on only half of the Y)", "energy_meV_per_magnetic_atom": 15.9}, {"order": "no moments", "energy_meV_per_magnetic_atom": 44}]}, "ground_state": {"method": "r²SCAN", "program": "dft", "energy_above_hull_meV_per_atom": 10}, "notes_on_the_results": {"notes": ["By their coarse meshes of k-points, the list's energies can be several meV off.", "The magnetic order is undecided, since the lowest states are too close to rank with confidence. One of them has opposed spins and no net moment, and the values are for another.", "This is the lowest state found from 14 collinear starts. The list's distances and energies, per magnetic atom, are from rougher runs with fewer k-points, on the structure relaxed from parallel spins. With the full k-points, and relaxed only where that promised a gain, the best other state lies 3.7 meV per magnetic atom higher. Most of the moment lies outside the spheres of the atoms that count as magnetic, so these energies aren't couplings between those atoms' spins. The atoms that count as magnetic here are half of the Y."]}}